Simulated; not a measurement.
{"formula": "Sr2Ni3IrSn4", "space_group": "P-4m2", "property": "Bader charges", "method": {"name": "r²SCAN, with Bader's analysis of the density", "program": "our DFT code", "known_error": "In our tests on over 100 crystals, our DFT code's and VASP's mean charges of an element differed by 0.01 e in the median, and by about 0.3 e at most, in perchlorates, where our DFT code's match a calculation with all the electrons."}, "notes": ["Sites are numbered by element in the order of the structure's list, and are given only where an element's atoms differ by 0.05 e or more.", "A Bader charge is not an oxidation state: in a salt it's usually smaller, and in an alloy it also counts how the atoms share the space.", "Our own script averages the atoms' charges, and gives any maximum of the density on a bond between two like atoms of a non-metal or metalloid to those atoms.", "Electrons between the atoms, as in an electride, count as an atom's unless the density has a maximum there.", "The values leave out spin–orbit coupling."], "caution": "The crystal's structure or ground state is in some doubt; see the notes after the results.", "structure": {"cell": {"a": 4.439, "c": 10.671}, "sites": [["Sr", "2g", 0, 0.5, 0.2477], ["Ni", "1a", 0, 0, 0], ["Ni", "2g", 0, 0.5, 0.6268], ["Ir", "1b", 0.5, 0.5, 0], ["Sn", "1c", 0.5, 0.5, 0.5], ["Sn", "1d", 0, 0, 0.5], ["Sn", "2g", 0, 0.5, 0.8691]], "relaxed_in": "r²SCAN", "starting_structure": "a calculated one from the Alexandria database"}, "values": {"mean_charges_e": {"Sr": 1.39, "Ni": -0.52, "Ir": -1.21, "Sn": 0.0}, "charges_of_unlike_sites_e": {"Ni1": -0.25, "Ni2": -0.66, "Sn1": -0.06, "Sn2": -0.06, "Sn3": 0.06}, "mean_basin_volumes_Å3": {"Sr": 18.5, "Ni": 17.7, "Ir": 25.7, "Sn": 23.6}}, "ground_state": {"method": "r²SCAN", "program": "our DFT code", "energy_above_hull_meV_per_atom": 31, "magnetic_order": "ferromagnetic", "kind_of_order_is_decided_in_this_method": false}, "notes_on_the_results": {"notes": ["The remaining notes are on the crystal's structure and ground state.", "The magnetic order is undecided, since the lowest states are too close to rank with confidence. DFT often gives a metal weak moments that the real one lacks, so this one's may not be real."]}, "run_times": {"this_property": ["Our DFT code, r²SCAN single point with Bader charges (10 atoms, 512 k-points, spin-polarised): 61 s on 16 vCPUs (AMD EPYC)."]}}